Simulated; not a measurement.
{"molecule": "W(CO)3(NH3)", "what": "The cross section and rate for the ionisation of amminetricarbonyltungsten by electrons, with its polarisability, in the gas", "formula": "C3H3NO3W", "ligands": {"CO": "carbonyl", "NH3": "ammine"}, "about": "Each species is calculated as one molecule in vacuum, in its lowest form found. Molecules are chosen to fill series, and some have never been made.", "series": ["The ions of M(CO)3(NH3), in the gas", "The ions of W(CO)3L (L neutral), in the gas", "The ions of W(CO)ₙ(NH3), in the gas"], "method": {"structure": "The lowest form found of the neutral, a singlet, from starts that the learned potential OrbMol-v2 proposed. It was relaxed in ωB97X-D3(BJ), in PySCF.", "cross_section": "The binary-encounter-Bethe (BEB) model of Kim and Rudd (Phys. Rev. A 50, 3954), a formula with no fitted constant, on the binding and kinetic energies of Hartree–Fock orbitals from PySCF 2.15.1. Those are in def2-TZVP. The level with the largest share (94%) of the orbital that ωB97X-D3(BJ)'s ion lacks is moved to ωB97M-V's vertical ionisation energy, as is any that lies above that, and the others keep Hartree–Fock's energies, which are often too deep. The rates depend strongly on those levels, so they're rougher than the peak. It's the total over all the ions that a collision gives, but leaves out excitation followed by autoionisation. Orbitals of like energies are listed together. Atoms beyond Ne have that basis uncontracted, and SBKJC core potentials, after Huo and Kim (Chem. Phys. Lett. 319, 576). Ionisation from those cores is left out.", "on_G₀W₀'s_levels": "The same sum, on ωB97X-D3(BJ)'s orbitals in that basis, with their binding energies from PySCF's G₀W₀ (density-fitted, by analytic continuation), and with no level moved. Each estimates a band of the photoelectron spectrum, without spin–orbit coupling, though beyond about 20 eV a real band often breaks up into satellites. Levels that DFT puts deeper than 40 eV only keep DFT's energies, and are marked so. A level's make-up is Löwdin's, in the free atoms' orbitals.", "dipole_and_polarisability": "ωB97M-V without its VV10 term, in PySCF, with all electrons in x2c-TZVPPall and diffuse functions. The polarisability is the electronic part alone, from the dipole in small static fields."}, "checks_against_measurements": ["On 1 measured peak cross section of a transition metal's compound, BEB on Hartree–Fock's levels is off by 0.30 Å² (2.0%), but that is too few to judge. BEB on G₀W₀'s levels is off by 9.7%.", "The rates, and the cross sections away from the peak, aren't checked.", "On 23 measured first photoelectron bands of transition metals' compounds (mostly closed shells), G₀W₀ is off by a mean of 0.25 eV (2.6%) and at most 0.7 eV, which passes the limit of 5% that was set beforehand. Their deeper levels aren't checked.", "On 16 measured polarisabilities (of hydrides, halides, three metallocenes and OsO4), ωB97M-V is off by a mean of 0.31 Å³ (3.6%), which passes the limit of 6% that was set beforehand, as do its trends. It had no case like this one, so this counts as unchecked."], "vertical_ionisation_energy_eV": {"ωB97M-V": 7.13, "PBE0-D3(BJ)": 7.35, "r²SCAN-D4": 7.37, "B2GP-PLYP-D3(BJ)": 7.49, "CCSD(T)": 7.4}, "Hartree–Fock_orbitals_[binding_eV,kinetic_eV,electrons]": [[7.6, 40.7, 4, "moved to the ionisation energy"], [7.9, 41.5, 2], [15.1, 54.2, 4], [15.4, 54.3, 2], [15.9, 49.4, 6], [16.3, 48.8, 6], [17.5, 50.0, 2], [20.2, 66.6, 4], [20.4, 37.5, 4], [21.0, 57.5, 2], [34.4, 49.5, 2], [38.9, 76.4, 6], [52.3, 48.7, 6], [92.1, 36.2, 2], [308.2, 436.2, 6], [426.3, 601.8, 2], [560.0, 794.4, 6]], "BEB_cross_section_Å²": {"8 eV": 0.461, "10 eV": 1.88, "12 eV": 3.13, "15 eV": 4.59, "20 eV": 7.57, "30 eV": 12.6, "50 eV": 16.8, "70 eV": 17.9, "100 eV": 17.7, "200 eV": 14.5, "500 eV": 8.74, "1000 eV": 5.36}, "its_peak": {"eV": 78, "Å²": 18.0}, "BEB_rate_coefficient_for_Maxwellian_electrons_m³_per_s": {"kT = 2 eV": {"value": 1.8e-15, "with_the_methods'_highest_and_lowest_ionisation_energies": [1.5e-15, 1.8e-15]}, "kT = 3 eV": {"value": 8.6e-15, "with_the_methods'_highest_and_lowest_ionisation_energies": [7.5e-15, 8.6e-15]}, "kT = 5 eV": {"value": 3.6e-14, "with_the_methods'_highest_and_lowest_ionisation_energies": [3.3e-14, 3.6e-14]}, "kT = 10 eV": {"value": 1.4e-13, "with_the_methods'_highest_and_lowest_ionisation_energies": [1.3e-13, 1.4e-13]}}, "on_G₀W₀'s_levels": {"G₀W₀_levels_[binding_eV,kinetic_eV,electrons,make-up]": [[7.2, 44.1, 4, "62% W 5d, 24% O 2p"], [7.4, 44.4, 2, "56% W 5d, 27% O 2p"], [13.2, 55.3, 4, "48% O 2p"], [13.6, 55.3, 2, "72% O 2p, 27% C 2p"], [13.9, 51.8, 6, "44% O 2p, 25% C 2p"], [14.3, 48.7, 6, "51% O 2p, 33% C 2p"], [15.3, 50.6, 2, "35% N 2p, 31% O 2p"], [17.1, 67.0, 4, "46% O 2p, 22% C 2s"], [17.8, 55.0, 2, "30% C 2s, 26% O 2p"], [19.3, 37.1, 4, "66% N 2p, 30% H 1s"], [30.5, 50.3, 2, "61% N 2s, 34% H 1s"], [32.6, 77.5, 6, "58% O 2s"], [47.1, 49.1, 6, "97% W 5p", "DFT's"], [82.6, 36.9, 2, "94% W 5s", "DFT's"], [281.5, 435.4, 6, "99% C 1s", "DFT's"], [394.9, 601.4, 2, "100% N 1s", "DFT's"], [523.3, 793.7, 6, "100% O 1s", "DFT's"]], "BEB_cross_section_Å²": {"8 eV": 0.503, "10 eV": 1.89, "12 eV": 3.1, "15 eV": 5.0, "20 eV": 8.99, "30 eV": 14.7, "50 eV": 19.3, "70 eV": 20.5, "100 eV": 20.1, "200 eV": 16.4, "500 eV": 9.83, "1000 eV": 6.01}, "its_peak": {"eV": 76, "Å²": 20.6}, "BEB_rate_coefficient_for_Maxwellian_electrons_m³_per_s": {"kT = 2 eV": 1.9e-15, "kT = 3 eV": 9.2e-15, "kT = 5 eV": 4e-14, "kT = 10 eV": 1.6e-13}, "agreement": "Its first level, at 7.15 eV, is 1% below ωB97M-V's vertical ionisation energy without its spin–orbit shift. Its peak is 14% above that on Hartree–Fock's levels, and its rate at kT = 3 eV is 6% above theirs."}, "in_ωB97M-V": {"dipole_moment_D": 10.68, "mean_polarisability_Å³": 16.1}, "atoms_in_ωB97X-D3(BJ)_Å": "W 0.000 0.000 0.000; C -0.853 -1.738 -0.195; O -1.369 -2.766 -0.311; C 1.260 -0.957 1.074; O 2.036 -1.532 1.717; C 1.050 -0.560 -1.496; O 1.699 -0.897 -2.397; N 0.109 2.277 0.315; H -0.200 2.630 1.217; H 1.115 2.427 0.262; H -0.317 2.851 -0.407", "run_times": ["ωB97X-D3(BJ) relaxations of a neutral species, with its vibrations, and its single points in four functionals and with spin–orbit coupling, and its ions at that structure, its Hartree–Fock orbitals and its dipole in small fields, in PySCF (11 atoms): 2,641 s on 8 vCPUs (AMD EPYC).", "ωB97X-D3(BJ) single points of a neutral and its cation, with the neutral's Hartree–Fock orbitals and G0W0 levels, in PySCF (11 atoms): 154 s on 8 vCPUs (AMD EPYC)."]}